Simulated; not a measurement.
{"formula": "Sr2Ir2Ga3", "space_group": "C2/m", "property": "Bader charges", "method": {"name": "r²SCAN, with Bader's analysis of the density", "program": "our DFT code", "known_error": "In our tests on over 100 crystals, our DFT code's and VASP's mean charges of an element differed by 0.01 e in the median, and by about 0.3 e at most, in perchlorates, where our DFT code's match a calculation with all the electrons."}, "notes": ["Sites are numbered by element in the order of the structure's list, and are given only where an element's atoms differ by 0.05 e or more.", "A Bader charge is not an oxidation state: in a salt it's usually smaller, and in an alloy it also counts how the atoms share the space.", "Our own script averages the atoms' charges, and gives any maximum of the density on a bond between two like atoms of a non-metal or metalloid to those atoms.", "Electrons between the atoms, as in an electride, count as an atom's unless the density has a maximum there.", "The values leave out spin–orbit coupling."], "structure": {"cell": {"a": 11.177, "b": 4.041, "c": 7.576, "beta": 119.01}, "sites": [["Sr", "4i", 0.3593, 0, 0.237], ["Ir", "4i", 0.3767, 0, 0.7936], ["Ga", "2a", 0, 0, 0], ["Ga", "4i", 0.1568, 0, 0.4408]], "relaxed_in": "r²SCAN", "starting_structure": "a calculated one from the Alexandria database"}, "values": {"mean_charges_e": {"Sr": 1.33, "Ir": -1.47, "Ga": 0.09}, "charges_of_unlike_sites_e": {"Ga1": 0.25, "Ga2": 0.02}, "mean_basin_volumes_Å3": {"Sr": 19.5, "Ir": 27.0, "Ga": 18.9}}, "ground_state": {"method": "r²SCAN", "program": "our DFT code", "energy_above_hull_meV_per_atom": 24, "magnetic_order": "none"}, "run_times": {"this_property": ["Our DFT code, r²SCAN single point with Bader charges (7 atoms, 672 k-points): 18 s on 16 vCPUs (AMD EPYC)."]}}